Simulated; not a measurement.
{"formula": "Hf3Ti2Ge3", "space_group": "P6_3/mcm", "property": "optical response and colour of a metal", "method": {"name": "r²SCAN", "program": "dft", "known_error": "In our tests on 21 metals, its reflectance near 633 nm missed the measured one by 4 percentage points in the median, but by 19 to 28 in copper, TiN and AuAl₂, and in an earlier test by 38 in VN."}, "notes": ["The spectrum is that of independent particles, without local fields or spin–orbit coupling. The free electrons' damping isn't calculated, but taken as 0.1 eV. The transitions between bands are smeared by 0.1 eV, and their lifetimes, which would smooth peaks and dips, are left out.", "A reflectance is a flat surface's at normal incidence, and the colour is that of its mirror reflection in daylight. They and ε are means over polarisations. The film is free-standing and has that mean ε, and the sunlight is AM1.5G. The sphere is far smaller than the wavelength, and a value for a range is a mean over photon energy.", "The lowest plasmon is taken as the first energy at which ε₁ rises through zero with an ε₂ under 2, or under 5 if that zero is sharp. The strongest peak of energy loss can lie far higher. Over 8 eV ε₁ often grazes zero, so the plasmon can be many eV wide, and another zero could have counted. Its energy hasn't been tested against measurement."], "structure": {"cell": {"a": 7.806, "c": 5.332}, "sites": [["Hf", "6g", 0.2508, 0, 0.25], ["Ti", "4d", "1/3", "2/3", 0], ["Ge", "6g", 0.6042, 0, 0.25]], "relaxed_in": "r²SCAN", "starting_structure": "a calculated one from the Open Quantum Materials Database"}, "values": {"unscreened_plasma_energy_of_free_electrons_eV": 2.57, "least_unscreened_plasma_energy_over_polarisations_eV": 2.3, "polarisation_of_plasmon_and_onset": "along c", "lowest_plasmon_eV": 18.66, "interband_onset_eV": null, "reflectance_percent": {"450 nm": 53, "550 nm": 54, "633 nm": 51, "650 nm": 50}, "permittivity_at_633_nm": {"ε1": 12, "ε2": 22}, "interband_ε2": {"0.5 eV": 44, "0.75 eV": 34, "1 eV": 24, "1.25 eV": 21, "1.5 eV": 18, "2 eV": 23, "3 eV": 13, "5 eV": 10}, "colour_CIELAB": {"L*": 78, "a*": -2, "b*": 1, "C*": 2}, "sunlight_absorbed_by_an_opaque_piece_percent": 48, "daylight_through_a_10_nm_film_percent": 18, "width_of_hyperbolic_range_eV": 0.0, "absorption_of_a_small_sphere_in_water_um2_per_um3": {"400 to 700 nm": 13, "700 to 1350 nm": 5.0}, "mean_interband_ε2_from_800_to_2500_nm": 27}, "ground_state": {"method": "r²SCAN", "program": "dft", "energy_above_hull_meV_per_atom": 0, "magnetic_order": "none"}, "notes_on_the_results": {"notes": ["The free electrons' plasma energy is 2.57 eV (2.3 across c and 3.0 along c). The plasmon is given for light polarised along c, where the crystal conducts best. That polarisation's ε₁ first rises through zero at 0.46 eV, but with an ε₂ of 69 that is too damped to count as a plasmon. The lowest zero that is sharp, or has little loss, is the plasmon at 18.66 eV.", "Up to 8 eV, the mean ε₂ of the transitions between bands has local peaks of 26 at 2.2 eV and 11 at 6.9 eV. For light polarised along c, the ε₂ of the transitions between bands is already over 1 at 0.3 eV, the lowest energy that is looked at, so no onset is given. A clear window, in which it stays under 1 just above the plasmon, is looked for only where the plasmon lies under 5 eV.", "The absorption of a small sphere of it in water has no strong, clear peak between 0.5 and 5 eV, but rises to 37 μm² per μm³ by 5 eV. The sphere's plasmon needs ε₁ near −3.5 and a small ε₂.", "From 5.29 eV to 6.33 eV, ε₁ is negative for one polarisation and positive for another, and that is the widest of several such stretches. But to count as hyperbolic it has to be larger in size than ε₂ in both, and no such range is 0.05 eV wide. Within that stretch it comes nearest at 5.73 eV, where ε is 2.4 + 12i across c and −1.9 + 9.2i along c."]}, "run_times": {"this_property": ["r²SCAN single point with independent-particle optics (16 atoms, 288 k-points, 279 bands, k·p interpolation between the k-points): 2.4 min on 4 vCPUs (AMD EPYC)."]}}